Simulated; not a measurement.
{"formula": "CrP2O6", "space_group": "C2/c", "property": "orbital make-up of the electronic states", "method": {"name": "r²SCAN+U (U = 1 eV on Cr), with Löwdin's projections of the states", "program": "our DFT code", "known_error": "In our tests on eleven compounds of Cr to Ni, VASP's U, which acts on other orbitals than our DFT code's, gave the d states 1 to 9 points more of the valence edge, in one made the lowest empty state another band's, and moved the d states' centre up by up to 0.4 eV and the anion's p down by up to 0.6 in the five where those were compared, while another choice of orbitals often changes a share by 10 to 60% of itself."}, "notes": ["Our DFT code projects the states on free atoms' orbitals, made orthogonal by Löwdin's method, and our own script averages over energy, so counts and shares are approximate.", "A shell's centre is the mean energy of the middle 80% of its filled states, over all its element's atoms, and its marks are the means around their 10% and 90% points. Its count includes its share of the bonds, so a formally empty shell has one too.", "Energies are from the valence-band top, and states are counted down to −12 eV. A shell may have gaps between its marks, so its centre is a mean and needn't be a level. Weight in a distant band can pull a mark far out, and the centre too.", "The U lowers the filled states of the shell that it acts on and raises the empty ones, so these figures depend on its size.", "The shares of the highest filled and the lowest empty state are means over any states that are degenerate with them. Those within 0.3 eV can differ, since a flatter band nearby can outweigh that state.", "The rest of the states lies in shells that aren't named, such as most elements' outer s, or in no orbital, as between the atoms. Most metals' empty p shells aren't projected on, so their neighbours' counts and shares take in part of that weight.", "The remaining notes are on the crystal's structure and ground state.", "In our tests on oxides, the gap in r²SCAN with a U missed measured ones by 0.5 eV on average, and was about as often too wide as too narrow.", "r²SCAN+U can choose the wrong magnetic order, or give one to a crystal that really has none."], "caution": "Some of these results are doubtful; see the notes after them.", "values": {"filled_shells": {"Cr 3d": {"electrons_per_atom": 4.3, "centre_eV": -0.8, "lower_mark_eV": -5.1, "upper_mark_eV": 0.0}, "P 3p": {"electrons_per_atom": 1.0, "centre_eV": -7.1, "lower_mark_eV": -10.6, "upper_mark_eV": -3.6}, "O 2p": {"electrons_per_atom": 4.9, "centre_eV": -4.73, "lower_mark_eV": -8.2, "upper_mark_eV": -2.5}}, "shares_within_0.3_eV_of_the_valence_band_top_percent": {"Cr 3d": 82, "O 2p": 12, "P 3p": 1, "the rest": 5}, "shares_within_0.3_eV_of_the_conduction_band_bottom_percent": {"Cr 3d": 71, "O 2p": 10, "P 3p": 3, "the rest": 16}, "shares_of_the_highest_filled_state_percent": {"Cr 3d": 74, "O 2p": 22, "P 3p": 1, "the rest": 3}, "shares_of_the_lowest_empty_state_percent": {"Cr 3d": 71, "O 2p": 10, "P 3p": 2, "the rest": 16}}, "structure": {"cell": {"a": 10.227, "b": 11.886, "c": 4.608, "beta": 105.19}, "sites": [["Cr", "4e", 0, 0.2149, 0.25], ["P", "8f", 0.2207, 0.4243, 0.4498], ["O", "8f", 0.1262, 0.332, 0.4735], ["O", "8f", 0.1311, 0.0954, 0.4393], ["O", "8f", 0.1818, 0.4651, 0.1086]], "relaxed_in": "r²SCAN+U (U = 1 eV on Cr)", "starting_structure": "a calculated one from the Alexandria database"}, "ground_state": {"method": "r²SCAN+U", "program": "our DFT code", "energy_above_hull_meV_per_atom": 79, "magnetic_order": "antiferromagnetic"}, "notes_on_the_results": {"notes": ["What a shell has below the lowest energy that is counted, as in the 2s bands of N, O and F, is left out, so its count can be short. That limit may run through a band here, so the marks and centres of P 3p may depend on it.", "The remaining notes are on the crystal's structure and ground state.", "Another structure of this formula, one from the Materials Project in space group C2/c too but with its atoms arranged differently, lies 28 meV per atom below the crystal.", "The electrons with a U may settle in several states, and this is the lowest that a search found in this cell."]}, "run_times": {"this_property": ["Our DFT code, r²SCAN+U single point with density of states (36 atoms, 48 k-points, 448-point k-mesh for the density of states, spin-polarised): 4.5 min on 16 vCPUs (Intel Xeon)."]}}